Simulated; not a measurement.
{"step": "CHC* → C2* + H*", "face": "Mo(321)", "about": "Part of a network of reactions for the thermal atomic layer deposition of Mo on itself. The slab was cut from the crystal at rev-vdW-DF2's lattice (a = 3.149 Å), and is 8.2 Å thick, with its lowest 45% of atoms held. It has narrow (110) terraces, between close-packed steps. In rev-vdW-DF2's tests of this slab with Cl, CO and an adatom, a finer k-mesh than the energies' moved an energy of adsorption by up to 0.02 eV (0.9%), a wider cell (where the site was the same) by 0.010 eV (0.5%), and more held layers by 0.007 eV (0.4%), where the percentages are of those energies' mean size.", "method": "Plane-wave PAW DFT in our DFT code. rev-vdW-DF2 made the structures and vibrations, from starts that learned potentials proposed, and r²SCAN+rVV10, optB88-vdW and RPBE are single points on those structures. optB88-vdW is close kin to rev-vdW-DF2, so their agreement shows little, and RPBE has no dispersion, so it binds large fragments too weakly. A star marks what is adsorbed. Each fragment is alone in its cell on a clean face, where a film that grows is crowded and rough. Energies are electronic, with no zero-point energy unless they say so. The slab is Mo66, with its lowest 30 atoms held, in a cell of 1.11 nm² by 22.5 Å, with a dipole correction. Its k-mesh is 2×2 shifted for structures and 3×3 for energies, which are extrapolated from a Gaussian smearing of 0.2 eV. Each energy had a search for lower electronic states. rev-vdW-DF2's also tested for a magnet, and the other methods have spin only where it found one. Wavenumbers are with the slab held still, so by the reduced mass the stretch of a bond to one of its atoms is too low, by up to about half where that atom is much the lighter. Reactants and products are each at their lowest found, and apart, from runs that aren't among those timed here. Atoms count as bonded within 1.22 times the sum of their covalent radii plus 0.1 Å, and hollows of different stacking aren't told apart.", "search": "The learned potential PET-MAD began 18 scans and 40 guesses with the bonds half made, and refined the lowest, which it also tried at 24 other places. Another learned potential climbed from 32 copies of the lowest tops. DFT tried 3 of the lowest paths, and a lower one may exist. Moves between sites and conformers are taken to be faster than the step. One calculator jumped between all these structures, which is the likely cause of any warning on its trajectory's energy.", "known_errors": ["Against 15 barriers of small molecules on Ru, Rh, Ir and NiAl, derived from measurements (three are those of functionals that match molecular beams, one of them RPBE), the mean absolute error was 0.41 eV (46% of the mean size) in rev-vdW-DF2, 0.50 (55%) in r²SCAN+rVV10, 0.35 (39%) in optB88-vdW and 0.16 (18%) in RPBE. On average rev-vdW-DF2 put the 7 from the gas 0.56 eV (77%) too low, the 5 splittings on the surface 0.29 eV (31%) too low and the 3 recombinations 0.28 eV (22%) too high. In rev-vdW-DF2, 29 differences between them of over 0.2 eV (0.87 on average) were 58% off, and 86% had the right sign. So rev-vdW-DF2 missed our pass mark (0.2 eV and 25%, with differences under 50% off and 85% right in sign). RPBE met it. Trends between faces are barely tested. No measured case had a halogen, a precursor or a large ligand, or was on Mo or a silicide.", "A random 162 steps were searched again on PET-MAD alone, about three times as hard and from another seed. In rev-vdW-DF2 its top was over 0.1 eV lower (about 14% of a typical barrier) in 24, and that much higher in 11. Only 10 of the lower ones were converged saddles that lead to the products, and those were at most 0.5 eV lower.", "As a test of the program alone, VASP made r²SCAN+rVV10 single points on the same structures for 1099 steps of smaller fragments without spin. Its barriers differed from our DFT code's by a mean 0.004 eV (0.6% of their mean size), and by at most 0.03."], "outcome": "The top is a saddle that was converged on DFT's forces, with a negative curvature along its mode. DFT relaxations from its two sides gave the structures before and after it. Those could stop at 0.05 eV/Å, so either may be a shelf and no true minimum.", "top_above_the_reactants_eV": {"rev-vdW-DF2": 0.73, "r²SCAN+rVV10": 0.73, "optB88-vdW": 0.76, "RPBE": 0.77, "range": "0.04 eV, 5% of their mean size (0.03 eV without RPBE)"}, "reaction_energy_eV": {"rev-vdW-DF2": -0.21, "r²SCAN+rVV10": -0.31, "optB88-vdW": -0.24, "RPBE": -0.24, "range": "0.10 eV, 40% of their mean size (0.10 eV without RPBE)", "signs": "agree"}, "rates": {"about": "By transition-state theory, at kT/h over the highest in free energy of the top and the two sides, with no tunnelling, diffusion or count of equivalent paths. Where two fragments meet, a constant is per site, and is to be multiplied by both coverages. The adsorbate's atoms vibrate harmonically on a rigid slab, with imaginary modes and those under 50 cm⁻¹ raised to that, which understates the entropy of what is loosely bound.", "°C": [200, 300, 400], "forward": {"rev-vdW-DF2_zero_point_change_to_the_top_eV": -0.12, "rev-vdW-DF2_prefactor_over_the_top_at_300_°C_per_s": "1.1e+13", "log10_rate_constant_per_s": {"rev-vdW-DF2": [6.6, 7.7, 8.6], "r²SCAN+rVV10": [6.5, 7.7, 8.5], "optB88-vdW": [6.2, 7.5, 8.3], "RPBE": [6.1, 7.3, 8.2], "range": [0.5, 0.4, 0.4], "range_without_RPBE": [0.4, 0.2, 0.3]}}, "backward": {"rev-vdW-DF2_zero_point_change_to_the_top_eV": -0.03, "rev-vdW-DF2_prefactor_over_the_top_at_300_°C_per_s": "6.4e+12", "log10_rate_constant_per_s": {"rev-vdW-DF2": [3.1, 4.8, 6.0], "r²SCAN+rVV10": [2.0, 3.9, 5.2], "optB88-vdW": [2.4, 4.3, 5.6], "RPBE": [2.3, 4.1, 5.5], "range": [1.1, 0.9, 0.8], "range_without_RPBE": [1.1, 0.9, 0.8]}}}, "in_rev-vdW-DF2": {"apart": {"CHC*": "C to 4 Mo; C to 3 Mo", "C2*": "C to 4 Mo; C to 3 Mo", "H*": "H to 2 Mo"}, "along_the_path": {"before": {"eV_against_the_top_on_the_structures_mesh": -0.36, "parting_C2–H3_Å": 1.14, "bonded": "C to 3 Mo; C to 4 Mo"}, "top": {"eV_against_the_top_on_the_structures_mesh": 0.0, "parting_C2–H3_Å": 1.43, "bonded": "C to 3 Mo; C to 4 Mo; H to 1 Mo"}, "after": {"eV_against_the_top_on_the_structures_mesh": -0.82, "parting_C2–H3_Å": 2.75, "bonded": "C to 3 Mo; C to 4 Mo; H to 2 Mo"}}, "at_the_top": {"bonds_to_the_slab_Å": {"C1–Mo(s)": [2.05, 2.15, 2.23], "C2–Mo(s)": [2.13, 2.23, 2.38, 2.51], "H3–Mo(s)": [1.85]}, "own_bonds_Å": {"C1–C2": 1.38}, "bader_charge_e": -1.57, "bader_charges_e": {"C1": -0.76, "C2": -0.67, "H3": -0.15}, "work_function_eV": {"clean": 4.45, "with_it": 4.56}, "d_band_centre_of_the_bonded_atoms_when_clean_eV": -0.21, "largest_move_of_a_slab_atom_Å": 0.14, "wavenumbers_cm-1": "921i 191 402 410 456 537 759 1278 1541", "structure_Å": "C1 0.00 0.00 0.33; C2 -0.04 -1.38 0.34; H3 -1.06 -1.84 1.23; Mo(s) -1.07 -0.66 -1.50; Mo(s) -0.11 1.82 -0.61; Mo(s) 1.89 -0.15 -0.69; Mo(s) 1.01 -2.57 -1.43; Mo(s) -1.03 -3.24 0.03"}}, "run_times": ["a search for a fragment's poses with the learned potential PET-MAD (69 atoms): 71 s on 16 vCPUs (Intel Xeon).", "a search for a step's saddles with the learned potential PET-MAD (69 atoms): 221 s on 16 vCPUs (AMD EPYC).", "rev-vdW-DF2 search for a saddle and its ends in our DFT code, with the learned potential PET-MAD choosing the steps (69 atoms): 1,349 s on 16 vCPUs (Intel Xeon).", "rev-vdW-DF2 relaxation of a slab in our DFT code (66 atoms): 29 s on 16 vCPUs (AMD EPYC).", "rev-vdW-DF2 single point on a slab in our DFT code, with a search for lower electronic states, 3 runs (66 to 69 atoms): 15 to 428 s each on 16 vCPUs (AMD EPYC, Intel Xeon).", "r²SCAN+rVV10 single point on a slab in our DFT code, with a search for lower electronic states, 2 runs (66 to 69 atoms): 109 to 491 s each on 16 vCPUs (AMD EPYC, Intel Xeon).", "optB88-vdW single point on a slab in our DFT code, with a search for lower electronic states, 2 runs (66 to 69 atoms): 31 to 111 s each on 16 vCPUs (AMD EPYC, Intel Xeon).", "RPBE single point on a slab in our DFT code, with a search for lower electronic states, 2 runs (66 to 69 atoms): 29 to 95 s each on 16 vCPUs (AMD EPYC, Intel Xeon).", "searches for saddles and their ends with a learned potential, and not DFT (69 atoms): 15 s on one shared H100.", "rev-vdW-DF2 force constants of an adsorbate by finite differences in our DFT code (69 atoms): 255 s on 16 vCPUs (AMD EPYC)."]}